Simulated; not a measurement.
{"material": "amorphous Al₀.₈Sm₀.₂O₁.₅ on 4H-SiC", "family": "amorphous insulators on GaN and silicon carbide", "design": {"channel": "4H-SiC", "host": "Al", "guest": "Sm", "share": 0.2, "nitrogen": 0}, "what": "one cell of amorphous Al₀.₈Sm₀.₂O₁.₅", "formula": "Al37Sm9O69", "method": "Quenched from the melt with the learned potential PET-MAD, which also gave the vibrations, and relaxed with its cell in r²SCAN (our DFT code). The gap with vibrations is from one snapshot, so its difference from the gap at rest is noisy. A gap is at Γ. It passes over one filled level for every 20 anions, and up to as many empty ones that are spread over fewer than ten atoms. Our DFT code is version 0.2.0, and VASP is version 6.6.1, in our patched build r10. PET-MAD gives forces in two ways, as the gradient of its energy and by a quicker direct prediction, which needn't agree with it. This cell was quenched with the gradient, and the glasses in the method's own check against measurements with the direct forces. The optical permittivity is from r²SCAN in VASP.", "check_against_measurements": {"summary": "Barriers for holes were compared with 18 photoemission values from three groups, mostly of simple oxides on GaN. A change of insulator within one group's values was 0.63 eV off, against 1.03 eV for predicting no change, but among the metal oxides alone it was hardly better than predicting no change. Barriers for electrons failed the same check (1.6 eV off, no better than no change), and oxynitrides, the interface's own dipole and the other properties are unchecked.", "properties": {"barrier for holes": {"bar": "missed, with an error in a change of 0.63 eV, where 0.5 was allowed and predicting no change gives 1.03", "least_change_taken_as_resolved": "0.65 eV"}}, "failed": {"barrier for electrons": "an error in a change of 1.63 eV, against a bar of 0.50 and 1.60 for predicting no change"}}, "known_limit": "Against 12 measured cases on GaN and SiC, ten of this method's conduction edges were within about 0.8 eV, as often high as low. MgO's was about 3 eV too low, and that of an oxide of Al and Ti 1.5 eV too high. So a change in the barrier for electrons between insulators was no better than predicting none. Where our DFT code holds a lanthanide's 4f shell in the core, it uses pslibrary's PAW files with an added f projector. That projector was set by agreement with VASP, so a repeat in VASP isn't wholly independent.", "caveats": ["The learned potential treated Sm as Y. DFT has Sm with its 4f shell in the core, so the edges leave out any 4f levels.", "By our own rule, a cell is partly crystallised if its cations' strongest Bragg peak is over half a perfect crystal's. Glassy ones have 0.15 to 0.4 of it, and some lie between.", "The hybrid's gaps of these glasses can miss those of real films by about 2 eV either way. Silica's is 9.9 eV against a measured 8.9 (Afanas'ev and Stesmans, 2000), and MgO's barriers on GaN are 2.3 eV for holes and 0.1 for electrons, against a measured 1.2 and 2.8 (Supardan and colleagues, 2019)."], "quench_ps": 13.8, "partly_crystallised": false, "density_g_cm3": 4.044, "optical_permittivity_zz": 2.969, "gap_ev": {"r2scan": 4.429, "hse06": 5.486, "dielectric_dependent_pbe0": 7.081, "dielectric_dependent_pbe0_with_vibrations": 6.685}, "cations": {"Al": {"anions_around": 4.297, "median_bond_angstrom": 1.787}, "Sm": {"anions_around": 6.889, "median_bond_angstrom": 2.37}}, "largest_force_left_ev_angstrom": 0.047, "structure_from_learned_potential": {"lattice_angstrom": [[11.189, 0.0, 0.0], [0.0, 11.189, 0.0], [0.0, 0.0, 11.189]], "sites_fractional": [["Sm", 0.9151, 0.187, 0.2398], ["Al", 0.2914, 0.5888, 0.1686], ["Al", 0.1574, 0.2175, 0.0296], ["Al", 0.2898, 0.8531, 0.2428], ["Al", 0.5696, 0.9709, 0.9959], ["O", 0.3892, 0.9719, 0.2582], ["O", 0.7504, 0.0816, 0.2929], ["O", 0.6263, 0.8641, 0.8935], ["Al", 0.9238, 0.8056, 0.5565], ["Sm", 0.0015, 0.5746, 0.1021], ["O", 0.2764, 0.8253, 0.5739], ["O", 0.5922, 0.1282, 0.991], ["Al", 0.7447, 0.8736, 0.7827], ["O", 0.8102, 0.7076, 0.5105], ["O", 0.2223, 0.3511, 0.0597], ["O", 0.1755, 0.0415, 0.5242], ["O", 0.3425, 0.4587, 0.2531], ["O", 0.5924, 0.6044, 0.9108], ["O", 0.2043, 0.8843, 0.1188], ["Al", 0.4621, 0.3631, 0.2393], ["O", 0.2311, 0.4722, 0.8556], ["Al", 0.0449, 0.8831, 0.1265], ["Al", 0.5404, 0.5546, 0.0486], ["Al", 0.4321, 0.8825, 0.5656], ["O", 0.6299, 0.9348, 0.1398], ["O", 0.6012, 0.6262, 0.1737], ["Sm", 0.8585, 0.3431, 0.6416], ["O", 0.7466, 0.5317, 0.3465], ["O", 0.3865, 0.5313, 0.0291], ["Al", 0.7056, 0.4855, 0.2015], ["O", 0.21, 0.5631, 0.552], ["Al", 0.5334, 0.7211, 0.8087], ["Al", 0.0798, 0.7031, 0.3411], ["O", 0.2355, 0.965, 0.8368], ["O", 0.6872, 0.313, 0.5581], ["O", 0.0591, 0.9519, 0.9821], ["O", 0.4205, 0.6511, 0.6763], ["Al", 0.2631, 0.6795, 0.6462], ["O", 0.2982, 0.1692, 0.698], ["Al", 0.4263, 0.2544, 0.7272], ["O", 0.9428, 0.6842, 0.9446], ["Al", 0.2466, 0.9747, 0.9997], ["O", 0.7395, 0.9963, 0.6847], ["Al", 0.1305, 0.2844, 0.3388], ["Al", 0.7664, 0.9414, 0.2227], ["O", 0.4312, 0.5185, 0.4556], ["O", 0.5774, 0.4106, 0.13], ["O", 0.4457, 0.309, 0.5826], ["O", 0.4691, 0.0302, 0.5201], ["Al", 0.9231, 0.0512, 0.0059], ["Al", 0.3439, 0.114, 0.2039], ["O", 0.471, 0.875, 0.7183], ["O", 0.0648, 0.379, 0.6884], ["O", 0.1922, 0.598, 0.3051], ["O", 0.872, 0.2154, 0.8061], ["O", 0.2533, 0.1906, 0.3064], ["Al", 0.8988, 0.443, 0.3416], ["Sm", 0.6458, 0.1247, 0.5758], ["O", 0.8905, 0.8125, 0.7085], ["O", 0.8255, 0.5261, 0.7113], ["O", 0.4546, 0.2177, 0.1786], ["O", 0.8593, 0.9766, 0.8753], ["O", 0.0246, 0.3693, 0.2564], ["O", 0.4109, 0.951, 0.9767], ["O", 0.3842, 0.7341, 0.8882], ["Sm", 0.3271, 0.1636, 0.4956], ["O", 0.8758, 0.1483, 0.5846], ["O", 0.9771, 0.9375, 0.4909], ["Al", 0.8123, 0.672, 0.3571], ["Al", 0.1013, 0.4464, 0.5546], ["Al", 0.1741, 0.1016, 0.7649], ["O", 0.4385, 0.3193, 0.8767], ["O", 0.5033, 0.7746, 0.4687], ["O", 0.8202, 0.1768, 0.0472], ["O", 0.2012, 0.3681, 0.4518], ["O", 0.0306, 0.1543, 0.0852], ["O", 0.9574, 0.4272, 0.4883], ["Al", 0.5597, 0.3967, 0.5029], ["Al", 0.8481, 0.2917, 0.9391], ["Al", 0.0977, 0.3776, 0.8392], ["Al", 0.4941, 0.6316, 0.5389], ["O", 0.3716, 0.7235, 0.2104], ["O", 0.9059, 0.9658, 0.1486], ["O", 0.0185, 0.7518, 0.197], ["Sm", 0.7878, 0.5646, 0.898], ["O", 0.188, 0.6275, 0.0478], ["O", 0.1418, 0.2213, 0.8704], ["O", 0.9509, 0.5987, 0.321], ["O", 0.8105, 0.5274, 0.0913], ["O", 0.5654, 0.1819, 0.749], ["O", 0.5497, 0.3261, 0.3604], ["O", 0.0568, 0.738, 0.502], ["Al", 0.2615, 0.6283, 0.9059], ["Al", 0.8766, 0.0746, 0.7352], ["Al", 0.3286, 0.3996, 0.9594], ["Al", 0.3752, 0.8853, 0.837], ["O", 0.037, 0.0477, 0.7092], ["O", 0.2656, 0.1117, 0.0662], ["O", 0.9669, 0.4038, 0.932], ["O", 0.7919, 0.3418, 0.2486], ["O", 0.0279, 0.1794, 0.3986], ["O", 0.1757, 0.8425, 0.346], ["O", 0.754, 0.8038, 0.2967], ["Al", 0.2838, 0.5049, 0.4046], ["Al", 0.5904, 0.2474, 0.89], ["O", 0.621, 0.5442, 0.5637], ["O", 0.1808, 0.6987, 0.7815], ["Al", 0.1458, 0.8861, 0.4931], ["Sm", 0.5489, 0.7892, 0.2637], ["Al", 0.0136, 0.0859, 0.5291], ["Al", 0.7403, 0.6232, 0.6266], ["Sm", 0.6485, 0.202, 0.1726], ["Sm", 0.0285, 0.8184, 0.8385], ["O", 0.7052, 0.3548, 0.9123], ["O", 0.6759, 0.7274, 0.7278]]}, "structure_after_r2scan": {"lattice_angstrom": [[11.17, -0.304, 0.27], [-0.304, 11.051, 0.032], [0.27, 0.032, 11.511]], "sites_fractional": [["Sm", 0.9123, 0.1768, 0.2367], ["Al", 0.3027, 0.5841, 0.1488], ["Al", 0.1582, 0.2154, 0.0193], ["Al", 0.2776, 0.8477, 0.2176], ["Al", 0.5574, 0.9632, 0.0064], ["O", 0.3691, 0.9763, 0.2369], ["O", 0.7487, 0.0583, 0.2956], ["O", 0.6229, 0.8634, 0.9026], ["Al", 0.9192, 0.8052, 0.5617], ["Sm", 0.0247, 0.5521, 0.1318], ["O", 0.27, 0.8413, 0.5697], ["O", 0.5807, 0.1216, 0.9886], ["Al", 0.7476, 0.8734, 0.7879], ["O", 0.801, 0.7077, 0.5171], ["O", 0.2219, 0.3522, 0.0554], ["O", 0.1728, 0.0552, 0.5116], ["O", 0.3433, 0.4624, 0.2479], ["O", 0.624, 0.6059, 0.9406], ["O", 0.1869, 0.8581, 0.0994], ["Al", 0.4584, 0.3629, 0.2447], ["O", 0.2472, 0.4686, 0.8494], ["Al", 0.0188, 0.8384, 0.0889], ["Al", 0.5602, 0.5369, 0.0666], ["Al", 0.4273, 0.9025, 0.5664], ["O", 0.6216, 0.932, 0.142], ["O", 0.6082, 0.6063, 0.1921], ["Sm", 0.8533, 0.3449, 0.6631], ["O", 0.7412, 0.5183, 0.3604], ["O", 0.4097, 0.5198, 0.0341], ["Al", 0.7133, 0.4725, 0.2151], ["O", 0.1958, 0.5769, 0.5271], ["Al", 0.5585, 0.7176, 0.8588], ["Al", 0.0771, 0.7039, 0.3446], ["O", 0.2424, 0.9617, 0.8355], ["O", 0.6981, 0.307, 0.5439], ["O", 0.062, 0.9631, 0.9775], ["O", 0.3865, 0.6463, 0.6592], ["Al", 0.2455, 0.6876, 0.6284], ["O", 0.309, 0.1702, 0.6917], ["Al", 0.435, 0.2609, 0.73], ["O", 0.9678, 0.7231, 0.9791], ["Al", 0.2369, 0.9675, 0.9964], ["O", 0.7517, 0.9952, 0.6918], ["Al", 0.1283, 0.2939, 0.3355], ["Al", 0.759, 0.9218, 0.217], ["O", 0.4194, 0.6016, 0.4117], ["O", 0.5896, 0.3941, 0.1413], ["O", 0.4519, 0.3379, 0.5989], ["O", 0.4683, 0.0475, 0.5027], ["Al", 0.9203, 0.0446, 0.0028], ["Al", 0.3248, 0.1172, 0.1978], ["O", 0.4691, 0.9235, 0.708], ["O", 0.0703, 0.3917, 0.6887], ["O", 0.1825, 0.5974, 0.2825], ["O", 0.8873, 0.2083, 0.8176], ["O", 0.2417, 0.1992, 0.2977], ["Al", 0.8909, 0.4331, 0.3603], ["Sm", 0.6492, 0.1068, 0.5783], ["O", 0.8846, 0.8018, 0.7132], ["O", 0.8064, 0.534, 0.7183], ["O", 0.4475, 0.2172, 0.1874], ["O", 0.86, 0.9683, 0.8751], ["O", 0.0216, 0.3768, 0.2619], ["O", 0.403, 0.9404, 0.975], ["O", 0.3987, 0.7278, 0.8724], ["Sm", 0.3393, 0.1937, 0.4855], ["O", 0.9001, 0.1527, 0.5996], ["O", 0.9706, 0.9406, 0.493], ["Al", 0.8084, 0.6661, 0.3678], ["Al", 0.1002, 0.4463, 0.5485], ["Al", 0.1861, 0.0999, 0.7665], ["O", 0.4435, 0.3163, 0.8793], ["O", 0.5198, 0.7989, 0.4926], ["O", 0.8087, 0.1649, 0.0477], ["O", 0.2029, 0.3772, 0.4441], ["O", 0.0171, 0.1686, 0.0657], ["O", 0.9552, 0.4152, 0.497], ["Al", 0.5777, 0.3949, 0.5099], ["Al", 0.8528, 0.2836, 0.9452], ["Al", 0.1072, 0.3772, 0.8324], ["Al", 0.4825, 0.6465, 0.5411], ["O", 0.3713, 0.7271, 0.1858], ["O", 0.8935, 0.9434, 0.129], ["O", 0.0092, 0.7448, 0.2106], ["Sm", 0.8254, 0.5707, 0.9131], ["O", 0.2039, 0.6131, 0.0313], ["O", 0.1534, 0.2245, 0.864], ["O", 0.9477, 0.5924, 0.3457], ["O", 0.8239, 0.5159, 0.1044], ["O", 0.5752, 0.1942, 0.7469], ["O", 0.5121, 0.3392, 0.3813], ["O", 0.054, 0.7462, 0.5055], ["Al", 0.2613, 0.6286, 0.8827], ["Al", 0.8916, 0.0727, 0.7398], ["Al", 0.3359, 0.4022, 0.957], ["Al", 0.3859, 0.8885, 0.8307], ["O", 0.0489, 0.0339, 0.7241], ["O", 0.2559, 0.1082, 0.0621], ["O", 0.9733, 0.408, 0.9251], ["O", 0.7874, 0.3299, 0.2647], ["O", 0.0204, 0.1848, 0.3923], ["O", 0.1828, 0.8375, 0.3434], ["O", 0.7467, 0.7877, 0.2985], ["Al", 0.2798, 0.5277, 0.3863], ["Al", 0.5914, 0.2443, 0.8915], ["O", 0.6031, 0.5502, 0.5637], ["O", 0.1758, 0.6946, 0.7731], ["Al", 0.1477, 0.895, 0.4838], ["Sm", 0.5321, 0.7592, 0.2918], ["Al", 0.0162, 0.0916, 0.5149], ["Al", 0.7231, 0.6274, 0.6365], ["Sm", 0.6393, 0.1735, 0.1742], ["Sm", 0.0429, 0.8417, 0.8208], ["O", 0.7162, 0.3486, 0.9119], ["O", 0.6597, 0.7313, 0.7357]]}, "run_times": ["r²SCAN and HSE06 on the channel's crystal in our DFT code (8 atoms): 8 s on 16 vCPUs (Intel Xeon).", "melt and quench of the insulator on the channel with PET-MAD, 10 runs (290 atoms): 529 to 1,495 s each on 16 vCPUs (AMD EPYC, Intel Xeon).", "r²SCAN relaxation of the stack in our DFT code, 10 runs (386 atoms): 174 to 609 s each on 16 vCPUs (Intel Xeon).", "melt, quench and vibrations of the glass with PET-MAD, on its energy's gradient, 6 runs (115 atoms): 4,555 to 4,854 s each on 4 vCPUs (AMD EPYC).", "r²SCAN relaxation of the glass in our DFT code, 6 runs (115 atoms): 81 to 290 s each on 16 vCPUs (AMD EPYC, Intel Xeon).", "levels of the glass in our DFT code, once with HSE06 and twice with dielectric-dependent PBE0, 6 runs (115 atoms): 168 to 233 s each on 16 vCPUs (AMD EPYC)."]}